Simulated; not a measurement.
{"formula": "V4Ru3Rh", "space_group": "P4/mmm", "property": "magnetic ordering temperature, exchange couplings and magnons", "method": {"name": "r²SCAN linear response, with a classical Monte Carlo", "program": "The DFT code and UppASD 6.0.2"}, "notes": ["The spins are turned slightly, with all the electrons free to relax, and the energy is mapped on E = −Σ J e·e over pairs of unit vectors, so a positive J favours parallel spins.", "The Curie–Weiss temperature is much rougher than an ordering temperature, and can have the wrong sign where couplings compete.", "A coupling's neighbours are the number of such pairs that an atom of its first site has, on average.", "An element's sites are numbered as they come in the structure.", "The remaining notes are on the crystal's structure and ground state.", "r²SCAN can give a metal moments that are too large, or that the real one lacks, and can choose the wrong order."], "caution": "Some of these results are doubtful; see the notes after them.", "values": {"neel_temperature_K": 153, "mean_field_temperature_K": 239, "curie_weiss_temperature_K": 153, "model_keeps_the_order": true, "magnon_bandwidth_meV": 363, "mean_spins_with_what_they_induce_μB": {"V1": 0.62, "V2": 0.97}, "chief_couplings": [{"pair": "V1–V1", "distance_Å": 2.89, "neighbours": 4, "spins": "parallel", "J_meV": 12.4}, {"pair": "V1–V1", "distance_Å": 3.16, "neighbours": 1, "spins": "opposed", "J_meV": -2.2}, {"pair": "V1–V1", "distance_Å": 4.09, "neighbours": 4, "spins": "parallel", "J_meV": 0.46}, {"pair": "V2–V2", "distance_Å": 2.89, "neighbours": 4, "spins": "parallel", "J_meV": 16.3}, {"pair": "V2–V2", "distance_Å": 3.43, "neighbours": 1, "spins": "opposed", "J_meV": -6.3}, {"pair": "V2–V2", "distance_Å": 4.09, "neighbours": 4, "spins": "parallel", "J_meV": -3.5}, {"pair": "V2–V2", "distance_Å": 5.34, "neighbours": 4, "spins": "opposed", "J_meV": 2.7}, {"pair": "V2–V2", "distance_Å": 5.78, "neighbours": 4, "spins": "parallel", "J_meV": -4.1}, {"pair": "V1–V2", "distance_Å": 3.19, "neighbours": 1, "spins": "opposed", "J_meV": -6.5}, {"pair": "V1–V2", "distance_Å": 4.31, "neighbours": 4, "spins": "opposed", "J_meV": -1.4}]}, "structure": {"cell": {"a": 2.892, "c": 12.972}, "sites": [["V", "2g", 0, 0, 0.1218], ["V", "2g", 0, 0, 0.3679], ["Ru", "1c", 0.5, 0.5, 0], ["Ru", "2h", 0.5, 0.5, 0.2406], ["Rh", "1d", 0.5, 0.5, 0.5]], "relaxed_in": "r²SCAN", "starting_structure": "a calculated one from the Alexandria database"}, "ground_state": {"method": "r²SCAN", "program": "dft", "energy_above_hull_meV_per_atom": 69, "magnetic_order": "antiferromagnetic"}, "notes_on_the_results": {"notes": ["In this calculation it is a metal.", "All of one atom's couplings add up to: V1 +69.4, V2 +48.4 meV. In such a sum each counts as positive where it favours this order. The model fades them out between 12 and 24 Å, and each sum is of the faded ones, though the chief couplings are given whole. In the model, parallel spins lie 8.1 meV per spin above this order, with the structure held.", "In the model this order is stable against every small turn, so no spiral, canting or other order lies lower.", "Moments this small change their size as they turn, which the model leaves out, so the temperatures may be wrong by a factor of two or more. Couplings that oppose this order cancel 46% of those that favour it. The Monte Carlo's figure is sensitive to errors in that share.", "The magnons are from linear spin-wave theory without anisotropy, and long waves travel at 15 km/s in the fastest direction. The long waves' speed in the slowest direction couldn't be settled. But the long waves depend too much on distant couplings for that to be given as a value. The higher magnons would be broadened by the electrons' spin flips. The model holds these small moments at a fixed size, so its magnons may be far off.", "The response is on a k-mesh of 784 points, with a smearing of 0.1 eV.", "A metal's distant couplings converge slowly. In our test on 142 metals of up to 16 atoms, by the force theorem, a k-mesh 1.5 times as fine, with the couplings faded out by 36 Å, changed the mean-field temperature by a median 1%. It changed those stiffnesses and magnon speeds that we would give as values by a median 3%, and one in ten by over 14%, and it reversed the order's stability against small turns in 9 of the metals."]}, "run_times": {"this_property": ["r²SCAN single point (8 atoms, 243 k-points, spin-polarised, light settings): 13 s on 4 vCPUs (Intel Xeon).", "r²SCAN single point with exchange couplings (8 atoms, 784 k-points, spin-polarised): 9.7 min on 16 vCPUs (Intel Xeon).", "UppASD, classical Heisenberg Monte Carlo temperature scan with the model's ground state and spin waves (4 spins and 4,200 couplings per cell, supercells of some thousands of spins): 7.1 min on 4 vCPUs (AMD EPYC).", "Together these used 3.1 vCPU-hours."]}}